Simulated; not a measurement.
{"formula": "LiBiSn2Se4", "space_group": "P2/m", "property": "plasma frequency and Fermi velocity", "method": {"name": "r²SCAN+rVV10", "program": "The DFT code and BoltzTraP2 26.3.1", "known_error": "In our tests on 28 metals, its plasma frequencies missed the measured ones by 13% in the median and were mostly too high, most of all in the magnets Fe and FeSn, at 1.7 and 2.6 times the measured."}, "notes": ["BoltzTraP2 interpolated the bands from 15873 irreducible k-points. The sums over the Fermi surface are at 300 K, without spin–orbit coupling. The plasma frequency is Drude's, unscreened. All electrons are taken to have one mean free path λ, which isn't calculated. Correlations that make electrons heavier are left out."], "caution": "Some of these results are doubtful; see the notes after them.", "values": {"plasma_frequency_eV": 0.67, "rms_fermi_velocity_1e5_m_per_s": 3.79, "resistivity_times_mean_free_path_1e-16_ohm_m2": 514, "lowest_plasma_frequency_eV": 0.54, "highest_plasma_frequency_eV": 0.77, "resistivity_times_mean_free_path_along_best_axis_1e-16_ohm_m2": 434, "resistivity_times_mean_free_path_along_worst_axis_1e-16_ohm_m2": 706}, "structure": {"cell": {"a": 7.157, "b": 4.184, "c": 7.166, "beta": 108.84}, "sites": [["Li", "1a", 0, 0, 0], ["Bi", "1e", 0.5, 0.5, 0], ["Sn", "1f", 0, 0.5, 0.5], ["Sn", "1g", 0.5, 0, 0.5], ["Se", "2m", 0.2403, 0, 0.759], ["Se", "2n", 0.2398, 0.5, 0.241]], "relaxed_in": "r²SCAN+rVV10", "starting_structure": "a calculated one from the Alexandria database"}, "ground_state": {"method": "r²SCAN+rVV10", "program": "dft", "energy_above_hull_meV_per_atom": 45, "magnetic_order": "none"}, "notes_on_the_results": {"notes": ["The plasma frequency is 0.77 eV along b, 0.67 at 2° from [101] and 0.54 at 2° from [10−1], with a root mean square of 0.67. On their own k-mesh, these sums have 0.030 states per eV and atom at the Fermi level.", "The resistivity times λ is 434 × 10⁻¹⁶ Ω m² along b, 474 at 5° from [101] and 706 at 5° from [10−1], with a harmonic mean of 514.", "In this method it has few carriers, whose number rests on a slight overlap of the bands, so these figures are only rough.", "The remaining notes are on the crystal's structure and ground state.", "The ground state's bands, in r²SCAN+rVV10, touch or overlap only slightly, and that functional can close a real gap."]}, "run_times": {"this_property": ["r²SCAN+rVV10 single point with band energies, 19 runs (8 atoms, 120 k-points): from 11 s (bands at 110 k-points) to 2.7 min (bands at 2,267 k-points) on 16 vCPUs (Intel Xeon), summing to 16 min.", "BoltzTraP2, band interpolation and Boltzmann transport, 4 runs (8 atoms, 4 bands): from 3 s (110 irreducible k-points) to 17 s (2,132 irreducible k-points) on 4 vCPUs (Intel Xeon), summing to 27 s.", "BoltzTraP2, band interpolation and Boltzmann transport, 2 runs (8 atoms, 4 bands): 87 s (5,590 irreducible k-points) and 18 min (15,873 irreducible k-points) on 32 vCPUs (AMD EPYC).", "Together these used 15 vCPU-hours."]}}